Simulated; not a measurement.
{"formula": "Y2Ti2O7", "space_group": "Fd-3m", "property": "barrier to an ion's migration", "of": {"ion": "O", "charge": -2, "mechanism": "vacancy", "path": "the easiest that leads in all three directions"}, "method": {"name": "r²SCAN in a supercell, on paths from nudged elastic bands in the learned potential PET-MAD", "program": "The DFT code, with UPET 0.3.1 and ASE 3.30 for the paths", "known_error": "For doubly charged ions in crystals without moments we have compared only four barriers with measurements, which plain r²SCAN missed by 0.1 to 0.3 eV, three of them too low."}, "notes": ["The barrier is the least energy, above the lowest form of one isolated vacancy, at which the hops that were found join into one network in three directions. The energy to make the vacancy, its binding to other defects, and zero-point motion are left out.", "The supercell has 88 atoms and repeats every 10.1 Å, with the crystal's lattice held. The vacancy is made by removing O²⁻, against a uniform background charge, so no polaron goes with it.", "The potential's own values, the hops' lengths and the size corrections come from structures that the learned potential PET-MAD relaxed and DFT didn't. The potential was trained on r²SCAN, and has no notion of charge.", "Each energy has its own size correction, for the strain between the defect and its periodic copies, which the potential finds in a cell of 176 atoms. By a sum over point charges, the charge's interaction with its copies makes the barrier too high by about 1.0 eV divided by the static permittivity, which wasn't calculated.", "An element's sites are numbered in the order in which the structure lists them.", "Fixed settings of the search for hops, unless a run says otherwise: BFGS relaxes the defect's forms to 0.015 eV/Å or for 150 steps, whichever comes first. A band starts with 5 to 9 images between its ends, and has springs of 1 eV/Å² and the improved tangent. FIRE moves it to 0.3 eV/Å or for 25 steps, and then, with its top image climbing and looser limits for the others, to 0.04 eV/Å or for 80 steps. A band that passes a resting place is split there. A top image that hasn't settled is then moved on its own, by BFGS. A hop is given up if its ends relax to other places, if over 0.12 eV/Å is left on its top image, or if an atom jumps over 2.2 Å between images. In a larger cell BFGS relaxes each form and saddle to 0.01 eV/Å or for 110 steps, with a saddle kept from moving along its band. Any band still running 120 minutes into the search is stopped, and so is any relaxation at 180 minutes.", "Fixed settings of DFT's correction of a hop: it takes up to 10 quasi-Newton steps, which start from the potential's force constants and move no atom over 0.2 Å. They end once the next is predicted to change the energy by under 0.02 eV, or 0.06 after the last that is allowed, and that change is added. A saddle whose first forces reach 0.15 eV/Å (rms) is also tested by a step off it, if any step is left.", "The remaining notes are on the crystal's structure and ground state.", "A real form can lie above another if it is made at high pressure or temperature. DFT can also misrank two forms, as r²SCAN puts rutile above anatase, and hcp Co above bcc.", "In a wide-gap oxide of Ti, V, Nb, Ta, Mo or W, the gap in r²SCAN is typically 0 to 15% below the measured edge of absorption, by our tests."], "caution": "Some of these results are doubtful; see the notes after them.", "structure": {"origin_choice": 2, "cell": {"a": 10.095}, "sites": [["Y", "16c", 0, 0, 0], ["Ti", "16d", 0.5, 0.5, 0.5], ["O", "8a", 0.125, 0.125, 0.125], ["O", "48f", 0.4204, 0.125, 0.125]], "relaxed_in": "r²SCAN", "starting_structure": "a measured one from the Crystallography Open Database"}, "values": {"barrier_in_all_three_directions_eV": 0.31, "hops_calculated_in_DFT": [{"between": "the split form on O2/O2 and the split form on O2/O2", "atoms_move_by_Å": [2.61, 1.67, 1.57], "saddle_above_the_lowest_form_eV": 0.31}, {"between": "the split form on O2/O2 and O2", "atoms_move_by_Å": [2.61, 1.57], "saddle_above_the_lowest_form_eV": 0.31}], "energy_above_the_lowest_form_eV": {"the split form on O2/O2": 0.0, "O2": 0.07}, "neighbours_of_the_ion_that_moves_farthest": {"at_the_limiting_saddle": "1 Ti at 1.77 Å and 1 Y at 2.15 Å", "nearest_other_atom_there": "O at 2.55 Å", "nearest_Ti_there_had_they_not_moved": "1.67 Å", "nearest_Ti_when_it_is_on_its_lattice_site": "2 at 1.96 Å"}, "size_correction_in_the_barrier_eV": -0.02, "by_the_learned_potential_alone": {"barrier_in_all_three_directions_eV": 0.34, "energies_along_the_limiting_hop_without_size_correction_eV": [0.02, 0.12, 0.18, 0.22, 0.36, 0.06, 0.01], "limiting_hop_bows_by_Å": 0.2}}, "ground_state": {"method": "r²SCAN", "program": "dft", "energy_above_hull_meV_per_atom": 9, "magnetic_order": "none"}, "notes_on_the_results": {"notes": ["As the potential relaxes it, without DFT, the vacancy is split, with one O between two empty sites, O2 and O2, that lie 2.92 Å apart (that O has 3 Ti at 1.87 to 2.13 Å and 5 O at 2.41 to 2.78 Å). It is 0.07 eV higher at O2 and 3.57 eV higher at O1.", "The path also needs 1 other kind of hop, with a lower saddle, which this calculation left to the potential.", "On the potential's vacancy and saddle, r²SCAN found forces of 0.10 eV/Å (rms). Relaxing them in r²SCAN moved atoms by up to 0.09 Å. That took 1 step for the vacancy and 1 step for the saddle.", "The easiest path takes 0.31 eV, by a calculation that rests partly on structures which only the potential relaxed.", "In the supercell the potential has 0.36 eV for the saddle that limits its own easiest path, and on the same structures, with no atom moved, a second potential, PET-OMat, has 0.34 eV.", "The search follows a limited number of forms and hops, and can miss a lower path. Of 25 candidate hops, 12 were followed to a saddle, and 6 of those proved to be several hops in a row.", "The remaining notes are on the crystal's structure and ground state.", "The crystal lies 9 meV per atom above another structure of this formula, one built by analogy with a form of Nd₂Ti₂O₇, in space group P2_1."]}, "run_times": {"this_property": ["The learned potential PET-MAD, relaxations and nudged elastic bands for a vacancy's hops (87 atoms, at least 12 paths, minima and saddles relaxed again with 175 atoms): 26 min on 16 vCPUs (AMD EPYC).", "The learned potential PET-MAD, finite-difference Hessian to precondition DFT's steps, 4 runs (87 atoms): 77 s to 2.6 min each on 4 vCPUs, summing to 9.0 min.", "r²SCAN single point, 8 runs (87 atoms, 1 k-point, charged cell): 21 to 28 s each on 4 vCPUs (AMD EPYC), summing to 3.2 min.", "Together these used 7.7 vCPU-hours."]}}